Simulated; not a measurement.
{"step": "SiH2F2* → SiH2F* + F*", "face": "IrSi(011)", "about": "Part of a network of reactions for the thermal atomic layer deposition of IrSi on itself. The slab was cut from the crystal at rev-vdW-DF2's lattice (a = 5.556, b = 3.295, c = 6.265 Å), and is 7.4 Å thick, with its lowest 50% of atoms held and Si outermost. In rev-vdW-DF2 it had the lowest surface energy, by only 1 to 3%, of 38 endings of 9 low-index faces that aren't polar, each in its smallest cell, at chemical potentials midway between those of the film's equilibria with its two neighbouring solids. In rev-vdW-DF2's tests of this slab with Cl, CO and an adatom, a finer k-mesh than the energies' moved an energy of adsorption by up to 0.03 eV (1.6%), and more held layers by 0.07 eV (4.1%), where the percentages are of those energies' mean size.", "method": "Plane-wave PAW DFT in our DFT code. rev-vdW-DF2 made the structures and vibrations, from starts that learned potentials proposed, and r²SCAN+rVV10, optB88-vdW and RPBE are single points on those structures. optB88-vdW is close kin to rev-vdW-DF2, so their agreement shows little, and RPBE has no dispersion, so it binds large fragments too weakly. A star marks what is adsorbed. Each fragment is alone in its cell on a clean face, where a film that grows is crowded and rough. Energies are electronic, with no zero-point energy unless they say so. The slab is Ir48Si48, with its lowest 48 atoms held, in a cell of 1.57 nm² by 25 Å, with a dipole correction. Its k-mesh is 2×2 shifted for structures and 2×2 shifted for energies, which are extrapolated from a Gaussian smearing of 0.2 eV. Each energy had a search for lower electronic states. rev-vdW-DF2's also tested for a magnet, and the other methods have spin only where it found one. Wavenumbers are with the slab held still, so by the reduced mass the stretch of a bond to one of its atoms is too low, by up to about half where that atom is much the lighter. Reactants and products are each at their lowest found, and apart, from runs that aren't among those timed here. For a metal complex that any cycle doses, a whole silane, H2, O2, O3 and N2O, that is only among the forms in which it lands from the gas. Free molecules and solids were relaxed in rev-vdW-DF2 too, in cells and meshes of their own, and each method has one cutoff for them and the slab. Atoms count as bonded within 1.22 times the sum of their covalent radii plus 0.1 Å, and hollows of different stacking aren't told apart.", "search": "The learned potential PET-MAD began 36 scans and 80 guesses with the bonds half made, and refined the lowest, which it also tried at 24 other places. Another learned potential climbed from 32 copies of the lowest tops. DFT tried 2 of the lowest paths, and a lower one may exist. Moves between sites and conformers are taken to be faster than the step. One calculator jumped between all these structures, which is the likely cause of any warning on its trajectory's energy.", "known_errors": ["Against 15 barriers of small molecules on Ru, Rh, Ir and NiAl, derived from measurements (three are those of functionals that match molecular beams, one of them RPBE), the mean absolute error was 0.41 eV (46% of the mean size) in rev-vdW-DF2, 0.50 (55%) in r²SCAN+rVV10, 0.35 (39%) in optB88-vdW and 0.16 (18%) in RPBE. On average rev-vdW-DF2 put the 7 from the gas 0.56 eV (77%) too low, the 5 splittings on the surface 0.29 eV (31%) too low and the 3 recombinations 0.28 eV (22%) too high. In rev-vdW-DF2, 29 differences between them of over 0.2 eV (0.87 on average) were 58% off, and 86% had the right sign. So rev-vdW-DF2 missed our pass mark (0.2 eV and 25%, with differences under 50% off and 85% right in sign). RPBE met it. Trends between faces are barely tested. No measured case had a halogen, a precursor or a large ligand, or was on Mo or a silicide.", "A random 162 steps were searched again on PET-MAD alone, about three times as hard and from another seed. In rev-vdW-DF2 its top was over 0.1 eV lower (about 14% of a typical barrier) in 24, and that much higher in 11. Only 10 of the lower ones were converged saddles that lead to the products, and those were at most 0.5 eV lower.", "As a test of the program alone, VASP made r²SCAN+rVV10 single points on the same structures for 1099 steps of smaller fragments without spin. Its barriers differed from our DFT code's by a mean 0.004 eV (0.6% of their mean size), and by at most 0.03."], "outcome": "On the lowest proposed path DFT couldn't converge this step's saddle, so the barrier is only an estimate, which may be too high or too low. The top is no stationary point: DFT relaxed it with its reacting coordinates held where PET-MAD's path was highest, and with springs on any other bond within the adsorbate that was about to part. Its distances from the slab were held too, as a first relaxation slid away from that point or was otherwise unsound. ", "reaction_energy_eV": {"rev-vdW-DF2": -1.54, "r²SCAN+rVV10": -1.86, "optB88-vdW": -1.35, "RPBE": -1.33, "range": "0.53 eV, 35% of their mean size (0.51 eV without RPBE)", "signs": "agree"}, "in_rev-vdW-DF2": {"apart": {"SiH2F2*": "no bond to the slab", "F*": "F to 1 Si", "SiH2F*": "Si to 2 Ir; H to 1 Ir"}, "at_the_top": {"bonds_to_the_slab_Å": {"F1–Si(s)": [1.93], "Si2–Ir(s)": [2.82], "F5–Si(s)": [2.1]}, "own_bonds_Å": {"F1–Si2": 1.79, "Si2–H3": 1.49, "Si2–H4": 1.49, "Si2–F5": 1.68}, "bader_charge_e": -0.41, "bader_charges_e": {"F1": -0.91, "Si2": 2.66, "H3": -0.62, "H4": -0.64, "F5": -0.9}, "work_function_eV": {"clean": 4.95, "with_it": 4.92}, "d_band_centre_of_the_bonded_atoms_when_clean_eV": -2.08, "largest_move_of_a_slab_atom_Å": 0.08, "wavenumbers_cm-1": "143i 36 73 101 116 164 314 397 509 622 680 963 1008 2086 2146", "structure_Å": "F1 0.00 0.00 1.88; Si2 1.35 1.16 2.07; H3 2.79 0.77 1.95; H4 1.10 1.08 3.53; F5 0.96 2.80 2.01; Si(s) -0.53 -0.07 0.02; Ir(s) 1.36 1.13 -0.75; Si(s) 0.72 3.34 0.00"}}, "notes": ["SiH2F2* is taken as it lands from the gas, with no full bond from its Si to the slab. A form with one may be much lower, and may be the one in which it lands on another face.", "In RPBE the reactant lies above the free molecule at this structure, so that method's rates here mean little."], "run_times": ["a search for a fragment's poses with the learned potential PET-MAD (101 atoms): 701 s on 16 vCPUs (Intel Xeon).", "a search for a step's saddles with the learned potential PET-MAD (101 atoms): 3,816 s on 16 vCPUs (AMD EPYC).", "rev-vdW-DF2 search for a saddle and its ends in our DFT code, with the learned potential PET-MAD choosing the steps, 2 runs (101 atoms): 442 to 4,134 s each on 16 vCPUs (AMD EPYC).", "rev-vdW-DF2 relaxation of a slab in our DFT code (96 atoms): 55 s on 16 vCPUs (AMD EPYC).", "rev-vdW-DF2 single point on a slab in our DFT code, with a search for lower electronic states, 3 runs (96 to 101 atoms): 29 to 530 s each on 16 vCPUs (AMD EPYC, Intel Xeon).", "r²SCAN+rVV10 single point on a slab in our DFT code, with a search for lower electronic states, 2 runs (96 to 101 atoms): 116 to 200 s each on 16 vCPUs (AMD EPYC, Intel Xeon).", "optB88-vdW single point on a slab in our DFT code, with a search for lower electronic states, 2 runs (96 to 101 atoms): 31 to 42 s each on 16 vCPUs (AMD EPYC).", "RPBE single point on a slab in our DFT code, with a search for lower electronic states, 2 runs (96 to 101 atoms): 21 to 28 s each on 16 vCPUs (AMD EPYC).", "searches for saddles and their ends with a learned potential, and not DFT (101 atoms): 20 s on one shared H100.", "rev-vdW-DF2 relaxation of a held top in our DFT code, with the learned potential PET-MAD choosing the steps (101 atoms): 216 s on 16 vCPUs (Intel Xeon).", "rev-vdW-DF2 force constants of an adsorbate by finite differences in our DFT code (101 atoms): 411 s on 16 vCPUs (AMD EPYC)."]}